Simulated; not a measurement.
{"formula": "Mo2SeS3", "space_group": "P3m1", "property": "Seebeck coefficient against doping and temperature", "of": {"carriers": "holes"}, "method": {"name": "Boltzmann equation at a constant relaxation time, on r²SCAN's bands with spin–orbit coupling and without rVV10", "program": "The DFT code and BoltzTraP2 26.3.1", "known_error": "In our tests on 18 doped crystals with gaps under 1 eV in r²SCAN, it missed 76 measured coefficients by 24 μV/K in the median, and nine in ten by under 100. Our checks add no k-points between the lines that a note describes, so a value can occasionally be off by several times what they show, above all where many bands cross near an edge, as in a supercell."}, "notes": ["Each mass is that of one parabolic band with as many holes and the same conductivity or Seebeck coefficient. Those are of the holes alone, and count the undoped crystal's own among them.", "While one sign of carrier conducts, the coefficient depends on how the relaxation time changes with energy, and not on its length. The second set of values has scattering in proportion to the density of states, which in doped crystals missed measurements by more, nearly always falling short, and sometimes had the wrong sign.", "Doping only moves the Fermi level in the static crystal's bands, which is crude at 10²¹ per cm³. Phonon drag and polarons are left out, and whether the crystal can be so doped or so heated isn't calculated."], "caution": "Some of these results are doubtful; see the notes after them.", "structure": {"cell": {"a": 3.205, "c": 12.595}, "sites": [["Mo", "1a", 0, 0, 0], ["Mo", "1b", "1/3", "2/3", 0.4899], ["Se", "1a", 0, 0, 0.6252], ["S", "1a", 0, 0, 0.3682], ["S", "1b", "1/3", "2/3", 0.1228], ["S", "1b", "1/3", "2/3", 0.8773]], "relaxed_in": "r²SCAN+rVV10", "starting_structure": "a calculated one from the Materials Project"}, "values": {"net_doping_per_cm3": [1e+18, 1e+19, 1e+20, 1e+21], "seebeck_coefficient_microvolt_per_K": {"300 K": [470, 275, 106, 29], "600 K": [552, 359, 172, 60], "900 K": [141, 393, 219, 91]}, "seebeck_coefficient_with_scattering_by_density_of_states_microvolt_per_K": {"300 K": [422, 229, 69, -14], "600 K": [510, 315, 136, 2], "900 K": [324, 360, 180, 19]}, "seebeck_coefficient_by_axis_microvolt_per_K": {"a": {"300 K": [474, 280, 113, 26], "600 K": [562, 370, 183, 55], "900 K": [132, 402, 228, 85]}, "c": {"300 K": [456, 260, 75, 172], "600 K": [509, 311, 109, 185], "900 K": [216, 336, 150, 186]}}, "conductivity_over_relaxation_time_1e18_per_ohm_m_s": {"300 K": [0.033, 0.33, 3.1, 23], "600 K": [0.03, 0.3, 2.8, 23], "900 K": [0.069, 0.28, 2.7, 23]}, "conductivity_over_relaxation_time_by_axis_1e18_per_ohm_m_s": {"a": {"300 K": [0.038, 0.38, 3.7, 33], "600 K": [0.037, 0.37, 3.6, 33], "900 K": [0.092, 0.37, 3.6, 32]}, "c": {"300 K": [0.022, 0.22, 1.8, 1.5], "600 K": [0.016, 0.16, 1.3, 2.9], "900 K": [0.024, 0.12, 0.93, 4.2]}}, "undoped_seebeck_coefficient_microvolt_per_K": {"600 K": -135, "900 K": -104}, "undoped_seebeck_coefficient_with_scattering_by_density_of_states_microvolt_per_K": {"600 K": 192, "900 K": 169}, "undoped_seebeck_coefficient_by_axis_microvolt_per_K": {"a": {"600 K": -199, "900 K": -115}, "c": {"600 K": 463, "900 K": -2}}, "undoped_conductivity_over_relaxation_time_1e18_per_ohm_m_s": {"600 K": 0.0029, "900 K": 0.065}, "undoped_conductivity_over_relaxation_time_by_axis_1e18_per_ohm_m_s": {"a": {"600 K": 0.0039, "900 K": 0.088}, "c": {"600 K": 0.00083, "900 K": 0.02}}, "undoped_carriers_of_each_sign_per_cm3": {"600 K": 4.3e+16, "900 K": 1.1e+18}, "fermi_level_below_the_valence_band_top_eV": {"300 K": [-0.08, -0.01, 0.08, 0.42], "600 K": [-0.21, -0.09, 0.06, 0.4], "900 K": [-0.32, -0.18, 0.02, 0.38]}, "conductivity_mass_in_electron_masses": {"300 K": [0.86, 0.86, 0.91, 1.2], "600 K": [0.94, 0.94, 0.99, 1.2], "900 K": [1.0, 1.0, 1.1, 1.2]}, "seebeck_mass_in_electron_masses": {"300 K": [0.83, 0.84, 0.83, 0.97], "600 K": [0.82, 0.81, 0.81, 1.0], "900 K": [0.81, 0.81, 0.81, 1.1]}, "highest_power_factor_over_relaxation_time_1e10_W_per_m_K2_s": {"300 K": 3.6, "600 K": 8.5, "900 K": 19}, "doping_at_that_power_factor_per_cm3": {"300 K": 6e+19, "600 K": 1e+20, "900 K": 1e+21}, "seebeck_coefficient_at_that_power_factor_microvolt_per_K": {"300 K": 143, "600 K": 155, "900 K": 91}, "with_a_coefficient_of_at_least_100_microvolt_per_K": {"highest_power_factor_over_relaxation_time_1e10_W_per_m_K2_s": {"900 K": 16}, "doping_at_that_power_factor_per_cm3": {"900 K": 7e+20}, "seebeck_coefficient_at_that_power_factor_microvolt_per_K": {"900 K": 101}}, "gap_of_these_bands_eV": 0.8}, "ground_state": {"method": "r²SCAN+rVV10", "program": "dft", "energy_above_hull_meV_per_atom": 7, "magnetic_order": "none"}, "notes_on_the_results": {"notes": ["The undoped crystal's own electrons and holes change the coefficient by 10 μV/K or more up to 10¹⁹ per cm³ at 900 K, and the second set's often at heavier doping and lower temperature too. Those values hang on the gap, and on giving electrons and holes the same relaxation time. r²SCAN usually makes a gap too narrow. HSE06 gives these bands a gap of 1.16 eV.", "The bands have a gap of 0.80 eV, against a gap of 0.81 eV without spin–orbit coupling.", "The sums count the calculated bands' states within 1.2 eV of the band edges, with BoltzTraP2's limit on the Fermi function's argument (fd._FD_XMAX) set to 60. For the second set, our script finds the mean squared velocity at each energy in bins of 0.005 meV, on up to eight randomly shifted k-meshes.", "BoltzTraP2 interpolated the bands from 351 k-points that symmetry leaves distinct, and misses further points near the edges by about 1 meV. The crystal's lattice planes lie up to 12.6 Å apart, so each k-point near a band edge was put on a line of 12 across the zone, at right angles to those planes. As a check, the sums were repeated with lines of half as many, and with a Fourier series that is smoother from one line to the next, each time with other random shifts. That changes the given tables of Seebeck coefficients and conductivities by 2% or less, with a coefficient's size taken as at least 86 μV/K and at most 500.", "The undoped values hang on the gap, and the coefficient above all on the assumption that electrons and holes have the same relaxation time. At 600 and 900 K the two sets disagree even in its sign, so the bands alone don't settle it. At 600 K they hold only for a perfect crystal, since a real one's defects can outnumber so few carriers. At 300 K so few carriers cross the gap that they aren't given.", "The values without an axis are for grains of all orientations side by side. It can conduct under 5% as well along c as it does at best, so the coefficient there is of little use, and a few carriers of the other sign can set it.", "The highest power factor is sought among the dopings of 10¹⁷ to 10²¹ per cm³ that give the coefficient the carriers' own sign, and leave the Fermi level within 0.5 eV of the gap. At 900 K it is still rising at one of those limits. At 900 K its coefficient is under 100 μV/K in size, so the carriers' own conduction of heat would leave a poor thermoelectric.", "The remaining notes are on the crystal's structure and ground state.", "An estimate puts this formula's other structure higher. It rests on a stored DFT result in the DFT code's r²SCAN, shifted by a fit to the scale of the DFT code's r²SCAN+rVV10. Only the shift depends on a structure that a learned potential relaxed.", "At its size, the gap in r²SCAN+rVV10 is typically 20 to 40% too narrow, by our tests, and can be under half the real one."]}, "run_times": {"this_property": ["r²SCAN single point, 2 runs (6 atoms): 5 s (98 k-points) and 9 s (432 k-points) on 4 vCPUs (Intel Xeon).", "r²SCAN single point with band energies, 2 runs (6 atoms, 225 k-points): 8 s (bands at 17 k-points) and 17 s (bands at 179 k-points) on 4 vCPUs (Intel Xeon).", "r²SCAN+SOC single point with band energies, 4 runs (6 atoms, 225 k-points): from 16 s (bands at 50 k-points) to 2.4 min (bands at 240 k-points) on 4 vCPUs, summing to 3.8 min.", "BoltzTraP2, band interpolation and Boltzmann transport, 3 runs (6 atoms, 12 bands): from 26 s (189 irreducible k-points) to 27 s (351 irreducible k-points) on 4 vCPUs (Intel Xeon), summing to 80 s.", "Together these used 23 vCPU-minutes."]}}